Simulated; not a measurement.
{"formula": "AgSnTeSe4", "space_group": "Imma", "property": "orbital make-up of the electronic states", "method": {"name": "r²SCAN+rVV10, with Löwdin's projections of the states", "program": "our DFT code", "known_error": "In our tests on 61 crystals, our DFT code and VASP agreed within 0.05 eV on a centre and 1 point on a share nine times in ten, but another choice of orbitals often changes a share by 10 to 60% of itself, and typically moves a centre by 0.1 eV, or by 0.3 for an early metal's d and 0.7 for a metal's p."}, "notes": ["Our DFT code projects the states on free atoms' orbitals, made orthogonal by Löwdin's method, and our own script averages over energy, so counts and shares are approximate.", "A shell's centre is the mean energy of the middle 80% of its filled states, over all its element's atoms, and its marks are the means around their 10% and 90% points. Its count includes its share of the bonds, so a formally empty shell has one too.", "Energies are from the Fermi level, and states are counted down to −12 eV, or −17 for Sn 5s, Sn 5p, Te 5s, Te 5p and Se 4p. A shell may have gaps between its marks, so its centre is a mean and needn't be a level. Weight in a distant band can pull a mark far out, and the centre too.", "Densities of states are of both spins, and are converged to about 5%, except beside narrow peaks and in dips. Those at the Fermi level are averaged over about 0.1 eV, so beside a steep edge they take in its tail.", "The rest of the states lies in shells that aren't named, such as most elements' outer s, or in no orbital, as between the atoms. Most metals' empty p shells aren't projected on, so their neighbours' counts and shares take in part of that weight.", "These states are calculated without spin–orbit coupling, which would split Se 4p, Sn 5p and Te 5p."], "values": {"filled_shells": {"Ag 4d": {"electrons_per_atom": 9.8, "centre_eV": -4.36, "lower_mark_eV": -5.3, "upper_mark_eV": -2.6}, "Sn 5s": {"electrons_per_atom": 1.5, "centre_eV": -7.38, "lower_mark_eV": -12.1, "upper_mark_eV": -1.3}, "Sn 5p": {"electrons_per_atom": 2.0, "centre_eV": null, "lower_mark_eV": null, "upper_mark_eV": -2.7}, "Te 5s": {"electrons_per_atom": 2.0, "centre_eV": -12.0, "lower_mark_eV": -15.3, "upper_mark_eV": -3.9}, "Te 5p": {"electrons_per_atom": 3.3, "centre_eV": null, "lower_mark_eV": null, "upper_mark_eV": -2.4}, "Se 4p": {"electrons_per_atom": 4.5, "centre_eV": -3.42, "lower_mark_eV": -6.4, "upper_mark_eV": -1.4}}, "states_at_the_fermi_level_per_eV_per_atom": 0.37, "mean_states_per_eV_per_atom_in_ranges_from_the_fermi_level": {"−1.5 to 0 eV": 0.3, "−0.3 to 0 eV": 0.27, "0 to 0.3 eV": 0.51, "0 to 1.5 eV": 0.41}, "shares_at_the_fermi_level_percent": {"Se 4p": 58, "Sn 5s": 23, "Te 5p": 9, "Ag 4d": 2, "Sn 5p": 1, "the rest": 7}, "states_at_the_fermi_level_per_eV_per_atom_of_its_element": {"Ag 4d": 0.054, "Sn 5s": 0.59, "Sn 5p": 0.022, "Te 5s": 0.007, "Te 5p": 0.24, "Se 4p": 0.38}}, "structure": {"cell": {"a": 8.097, "b": 8.717, "c": 10.645}, "sites": [["Ag", "4e", 0, 0.25, 0.6463], ["Sn", "4c", 0.25, 0.25, 0.25], ["Te", "4a", 0, 0, 0], ["Se", "8h", 0, 0.0286, 0.2622], ["Se", "8i", 0.2279, 0.25, -0.0119]], "relaxed_in": "r²SCAN+rVV10", "starting_structure": "a calculated one from the Alexandria database"}, "ground_state": {"method": "r²SCAN+rVV10", "program": "our DFT code", "energy_above_hull_meV_per_atom": 89, "magnetic_order": "none"}, "notes_on_the_results": {"notes": ["Part of Sn 5p lies far down, among the s bands, which pull its lower mark down to −14.1 eV, and can pull its centre too, which comes out at −5.84 eV, so neither is given as a value.", "Part of Te 5p lies far down, among the s bands, which pull its lower mark down to −10.0 eV, and can pull its centre too, which comes out at −5.10 eV, so neither is given as a value.", "Within 1.5 eV of the Fermi level the density of states, per eV and atom and averaged over about 0.1 eV, is highest (0.85) at the lower end of that range. Within 1.5 eV of the Fermi level it is lowest (0.032) at −0.80 eV."]}, "run_times": {"this_property": ["Our DFT code, r²SCAN+rVV10 single point with density of states (14 atoms, 6×6×6 k-mesh, 11×11×11 k-mesh for the density of states): 52 s on 16 vCPUs (AMD EPYC)."]}}